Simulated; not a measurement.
{"series": "The residual resistivity of IrAl (CsCl type) with defects, about 12 for each 100 of all the crystal's sites", "what_changes": "the defect", "about": "These values are gathered from the members' own records, and the series may have further members that aren't given here. A pair of members is compared in the methods that have both. The methods disagree on it if two put it in opposite orders, each by more than any stated margin, and it's otherwise too close to tell if one is within that margin. Signs are counted likewise. A percentage is null where the mean size is within the margin. Agreement between methods doesn't show that they're right.", "quantities": [{"quantity": "the residual resistivity, in µΩ·cm", "methods_and_checks": [{"for": ["Al on sites of Ir", "Cl on sites of Ir", "Cu on sites of Al", "F on sites of Ir", "Ir on sites of Al", "Mg on sites of Al", "N between the sites (begun at the place that a DFT search chose)", "Si on sites of Al", "Ti on sites of Al", "vacancies on sites of Al", "vacancies on sites of Ir"], "about": "The Kubo–Greenwood formula on plane-wave DFT in VASP, with our own extrapolation from an added scattering rate η to none, in three random supercells of about 200 sites, with their atoms at rest after relaxations by a learned potential and then PBEsol. The cells' scatter leaves a value unsure by several per cent or more, in all the methods alike, so close members' order is unsure. We didn't calculate whether a crystal would hold so much disorder. We compared about 680 of our results with about 3 defects for each 100 sites, in PBEsol, with the dilute limit by another method and program, which they needn't match exactly. In hosts with ample carriers, about 530 defects with no spin gave a median of 0.99 times that limit, with four fifths between 0.78 and 1.22 times, and all between 0.3 and 2.5. Another 70 weak scatterers, whose limit is under 5 µΩ·cm, gave 0.8 to 2.3 times, and 34 that were run with spin 0.2 to 1.9. In semimetals and other hosts with few carriers, 46 gave 0.1 to 3.3 times. That leaves out the cases that we call unresolved and ten whose guests lay in another place, and no larger amount was compared. The functionals share these errors, so their spread is no bound on them. This method narrowly passed its lab check on crystals. r²SCAN (or PBEsol, for three with moments) was off by a factor of 1.32 on average, where our limit for passing is 1.35, against the measured residual resistivities of 21 crystals with 2 to 26% of vacancies or solutes. It gave 0.6 to 1.3 times the measured value, but 3.5 times for one nitride whose perfect crystal is unstable. It put in the right order all ten pairs that differ only in amount, and whose measured values differ by over 20%. None had interstitials or exchanged atoms, and none was of NiAl, TiN, Ru, Mo, Rh or Ir."}, {"for": ["H between the sites", "N between the sites (begun at the place that a learned potential chose)", "O between the sites"], "about": "The Kubo–Greenwood formula on plane-wave DFT in VASP, with our own extrapolation from an added scattering rate η to none, in three random supercells of about 200 sites, with their atoms at rest after relaxations by a learned potential and then PBEsol. That potential alone chose the place between the sites. The cells' scatter leaves a value unsure by several per cent or more, in all the methods alike, so close members' order is unsure. We didn't calculate whether a crystal would hold so much disorder. We compared about 680 of our results with about 3 defects for each 100 sites, in PBEsol, with the dilute limit by another method and program, which they needn't match exactly. In hosts with ample carriers, about 530 defects with no spin gave a median of 0.99 times that limit, with four fifths between 0.78 and 1.22 times, and all between 0.3 and 2.5. Another 70 weak scatterers, whose limit is under 5 µΩ·cm, gave 0.8 to 2.3 times, and 34 that were run with spin 0.2 to 1.9. In semimetals and other hosts with few carriers, 46 gave 0.1 to 3.3 times. That leaves out the cases that we call unresolved and ten whose guests lay in another place, and no larger amount was compared. The functionals share these errors, so their spread is no bound on them. This method narrowly passed its lab check on crystals. r²SCAN (or PBEsol, for three with moments) was off by a factor of 1.32 on average, where our limit for passing is 1.35, against the measured residual resistivities of 21 crystals with 2 to 26% of vacancies or solutes. It gave 0.6 to 1.3 times the measured value, but 3.5 times for one nitride whose perfect crystal is unstable. It put in the right order all ten pairs that differ only in amount, and whose measured values differ by over 20%. None had interstitials or exchanged atoms, and none was of NiAl, TiN, Ru, Mo, Rh or Ir."}], "members": [{"member": "Al on sites of Ir", "note": "Spin–orbit coupling, which these values lack, raised the resistivity of a lone defect of their sort by 46% in our other runs. A cell changed its shape by 10%, which a film's surroundings might not allow. So it may no longer have the named structure.", "r²SCAN": 104.0, "PBEsol": 103.0, "LDA": 103.0}, {"member": "Cl on sites of Ir", "note": "Spin–orbit coupling, which these values lack, raised the resistivity of a lone defect of their sort by 16% in our other runs. In the relaxation up to 35% of a cell's atoms on sites moved by over 0.6 Å, so the lattice has partly rebuilt itself, and the name says only how it began. A cell changed its shape by 7%, which a film's surroundings might not allow. A relaxation stopped early, with forces of up to 0.15 eV/Å and pressures of up to 0.1 GPa.", "r²SCAN": 294.0, "PBEsol": 272.0, "LDA": 267.0}, {"member": "Cu on sites of Al", "note": "Spin–orbit coupling, which these values lack, raised the resistivity of a lone defect of their sort by 20% in our other runs.", "r²SCAN": 46.2, "PBEsol": 47.2, "LDA": 44.9}, {"member": "F on sites of Ir", "note": "Spin–orbit coupling, which these values lack, raised the resistivity of a lone defect of their sort by 22% in our other runs. In the relaxation up to 12% of a cell's atoms on sites moved by over 0.6 Å, so the lattice has partly rebuilt itself, and the name says only how it began. A relaxation stopped early, with forces of up to 0.09 eV/Å and pressures of up to 0.1 GPa.", "r²SCAN": 189.0, "PBEsol": 178.0, "LDA": 175.0}, {"member": "H between the sites", "note": "In r²SCAN, PBEsol and LDA the cells differ so much that the value is over 15% unsure. Spin–orbit coupling, which these values lack, raised the resistivity of a lone defect of their sort by 67% in our other runs. A cell changed its shape by 7%, which a film's surroundings might not allow. So it may no longer have the named structure. A relaxation stopped early, with forces of up to 0.08 eV/Å and pressures of up to 0.1 GPa.", "r²SCAN": 48.0, "PBEsol": 44.7, "LDA": 43.5}, {"member": "Ir on sites of Al", "note": "Spin–orbit coupling, which these values lack, raised the resistivity of a lone defect of their sort by 40% in our other runs. A cell changed its shape by 12%, which a film's surroundings might not allow. So it may no longer have the named structure.", "r²SCAN": 200.0, "PBEsol": 191.0, "LDA": 187.0}, {"member": "Mg on sites of Al", "note": "This method couldn't resolve the resistivity, so none is given. The perfect crystal should give zero, but on average over the functionals it gives over half as much as these cells, as the fit can take low transitions between a crystal's own bands for scattering."}, {"member": "N between the sites (begun at the place that a DFT search chose)", "note": "Spin–orbit coupling, which these values lack, raised the resistivity of a lone defect of their sort by 18% in our other runs. A relaxation stopped early, with forces of up to 0.44 eV/Å and pressures of up to 0.1 GPa.", "r²SCAN": 195.0, "PBEsol": 186.0, "LDA": 184.0}, {"member": "N between the sites (begun at the place that a learned potential chose)", "note": "Spin–orbit coupling, which these values lack, raised the resistivity of a lone defect of their sort by 18% in our other runs. ", "r²SCAN": 207.0, "PBEsol": 194.0, "LDA": 191.0}, {"member": "O between the sites", "note": "In r²SCAN the cells differ so much that the value is over 15% unsure. Spin–orbit coupling, which these values lack, raised the resistivity of a lone defect of their sort by 19% in our other runs. A cell changed its shape by 4%, which a film's surroundings might not allow. A relaxation stopped early, with forces of up to 0.45 eV/Å and pressures of up to 0.2 GPa.", "r²SCAN": 237.0, "PBEsol": 225.0, "LDA": 221.0}, {"member": "Si on sites of Al", "note": "In r²SCAN and PBEsol the cells differ so much that the value is over 15% unsure. In r²SCAN, PBEsol and LDA a higher range of η moves the value by over 20%. The perfect crystal should give zero, but gives 1.2 µΩ·cm in r²SCAN, 2.0 µΩ·cm in PBEsol and 2.2 µΩ·cm in LDA, as the fit can take low transitions between a crystal's own bands for scattering. This value may be too high by about as much. A cell changed its shape by 8%, which a film's surroundings might not allow. So it may no longer have the named structure.", "r²SCAN": 7.9, "PBEsol": 8.1, "LDA": 8.1}, {"member": "Ti on sites of Al", "note": "Spin–orbit coupling, which these values lack, raised the resistivity of a lone defect of their sort by 33% in our other runs. A cell changed its shape by 7%, which a film's surroundings might not allow.", "r²SCAN": 63.0, "PBEsol": 62.7, "LDA": 64.3}, {"member": "vacancies on sites of Al", "note": "Spin–orbit coupling, which these values lack, raised the resistivity of a lone defect of their sort by 20% in our other runs.", "r²SCAN": 42.5, "PBEsol": 41.1, "LDA": 40.5}, {"member": "vacancies on sites of Ir", "note": "Spin–orbit coupling, which these values lack, raised the resistivity of a lone defect of their sort by 69% in our other runs.", "r²SCAN": 130.0, "PBEsol": 131.0, "LDA": 131.0}], "agreement": {"margin": 2.0, "all methods": {"on_each_member's_sign": {"agree": 13, "disagree": 0}, "on_each_pair's_order": {"agree": 77, "disagree": 0, "too_close_to_tell": 1}}, "PBEsol against r²SCAN": {"on_each_member's_sign": {"agree": 13, "disagree": 0}, "on_each_pair's_order": {"agree": 77, "disagree": 0, "too_close_to_tell": 1}, "mean_difference": -6.14, "mean_absolute_difference_as_percent_of_the_mean_size": 4.8, "mean_absolute_difference_in_changes_between_members_as_percent_of_their_mean_size": 7.6}, "LDA against r²SCAN": {"on_each_member's_sign": {"agree": 13, "disagree": 0}, "on_each_pair's_order": {"agree": 77, "disagree": 0, "too_close_to_tell": 1}, "mean_difference": -7.95, "mean_absolute_difference_as_percent_of_the_mean_size": 6.1, "mean_absolute_difference_in_changes_between_members_as_percent_of_their_mean_size": 9.5}}}]}